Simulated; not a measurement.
{"property": "XPS core-level shifts at a defect", "host": "zinc-blende GaAs", "formula": "GaAs", "space_group": "F-43m", "defect": "Bi on a site of Ga", "symbol": "Bi_Ga(+2)", "charge": 2, "series": ["Core-level shifts of the host's atoms around a guest on a site of Ga in zinc-blende GaAs"], "method": "Every value is calculated by DFT, and not measured, in the plane-wave PAW program VASP 6.6.1. The cell has 216 sites, on a lattice from r²SCAN in our DFT code, with one mean-value k-point, a cutoff of 410 eV, a finer grid for the density than usual and the PAW files As_GW, Bi_d and Ga_GW. The Ga that gets a hole has Ga_d_GW instead, whose d shell is in the valence, both with the hole and without, but not in the relaxation or the table of atoms. The start is the lowest state of this charge in an earlier search of many sites, shapes and spins, in r²SCAN and HSE06. Its relaxation is in the meta-GGA r²SCAN, as a closed shell. That state's bonds, charges and core levels are used to choose at most three atoms, within 5.5 Å of the defect. On that structure, r²SCAN, the screened hybrid HSE06 and the GGA PBEsol give each one's binding energy as the difference of two total energies (ΔSCF), without and with a whole core hole. Its electron leaves the cell, the valence electrons relax, and the atoms and the other core electrons are held. The hole has no spin, and there is no spin–orbit coupling. Such an energy holds a constant of the PAW file, so only its shift is given, from a reference in the same supercell. Our own code aligns each cell with the perfect one by its far atoms' core levels, and takes out the potential of a charged defect's images, as Kumagai and Oba's point charges (Phys. Rev. B 89, 195205) in the crystal's calculated static permittivity. Bader charges are from critic2, with the smooth valence density summed in the whole density's basins, so they can differ from all-electron ones. The warm-ups start from neutral atoms' density, which in a charged cell draws a harmless warning from VASP's mixer (BRMIX).", "definitions": "A positive shift is to a higher binding energy. It's that between two peaks of one sample, with one Fermi level, in the limit of few defects. A defect that moves the Fermi level also moves all the peaks together, which isn't counted. A charged defect's own potential is counted, with no screening by free carriers or by a nearby defect of the other sign. The initial-state part is from the Kohn–Sham core level in the ground state, and the screening part is the rest, which is negative where the electrons screen the hole better than at the reference. The final state is the one that an SCF with a closed shell reached, and there are no satellites, widths or intensities. Few atoms lie beside a dilute defect, so a shift doesn't show that its peak could be seen. A small v is a vacancy.", "lab_check": "This method missed its lab check, whose mark was a mean miss of 25%. On 36 shifts of a host's atom with one or two known bonds changed, r²SCAN's mean miss was 0.63 eV, or 56% of the measured shifts' mean size (59% in HSE06 and 52% in PBEsol). Of the 34 that were measured at 0.3 eV or more, it gave 33 the right sign and 1 almost no shift, but it gave the smaller shift of Si–H in silicon the wrong sign. All are lines of O, C, Si, Ge or As, so no metal's line was checked, and none was measured at a lone defect in a bulk crystal. They are of the same bond at a surface, at an interface or in a film, where its strain, screening and charge differ. Our shift was too large in 13 of the 14 where our defect was charged (mostly O–H), and too small in 15 of the 22 where it was neutral. On 6 shifts between two forms of a guest, mostly in heavily doped or implanted samples, r²SCAN's mean miss was 2.55 eV (89%), with every sign right. Most of that miss is from two shifts in SiO₂ between forms of opposite charge, which it made about 2.5 times too large.", "known_error": "In our tests in r²SCAN, a cell about twice as large moved 35 shifts at 16 charged defects by a mean 0.02 eV (1.5% of their mean size) and at most 0.08, and 12 shifts at 6 neutral ones by a mean 0.04 eV (6%) and at most 0.15, at a deep defect in silicon. A cutoff of 600 eV with harder PAW files for the light elements moved 20 shifts by a mean 0.01 eV (0.7%). Like atoms' core levels in the perfect cells differ by up to 0.04 eV, and mostly by under 0.01, so a shift of under 0.1 eV means little. Searching 47 defects again, with three times the random moves, found a state that was over 0.1 eV lower at 5 of their 154 stable charges (3%), all in oxides.", "notes": ["With one k-point, atoms that should be alike beside a deep defect in silicon can differ in their places and shifts, and the most shifted of them is the one given. This host's narrow gap probably gives it the same error.", "Bi's PAW file holds its 5s and 5p shells frozen. It wasn't tested, but in our tests on gas molecules such files made W's and Pt's 4f shifts 31 and 4% larger than all-electron ΔSCF's in PySCF.", "This PAW file for As freezes the shallow 3d shell that holds the hole, which can put its shifts off, above all beside O or F. "], "lines": [{"line": "Bi 4f", "atom": "Bi1", "which": "the defect's own Bi", "neighbours_in_r²SCAN": "4 As at 2.69 to 2.70 Å", "Bader_charge_in_r²SCAN_e": 0.57, "against": "the line of Bi_Ga(0) in the same crystal", "no_value": {"r²SCAN": "With the core hole, a level was partly filled."}}, {"line": "As 3d", "atom": "As5", "which": "the As whose bonds the defect changes most, or one of several such, which is on or near a site of its own, 2.7 Å from the nearest part of the defect", "neighbours_in_r²SCAN": "3 Ga at 2.48 Å and 1 Bi at 2.70 Å", "Bader_charge_in_r²SCAN_e": -0.54, "against": "the line of As in the perfect crystal", "note": "With the hole the lowest empty level lies only 0.02 eV in r²SCAN above the highest filled one, at this k-point, and the far atoms feel only part of the charge that they do of a hole in the perfect crystal (65% in r²SCAN). So some charge may have fallen towards that hole, or another final state may lie close by, and this shift is less sure.", "shift_eV": {"r²SCAN": 0.87, "HSE06": 0.94}, "no_value": {"PBEsol": "With the core hole, a level was partly filled."}, "agreement_between_methods": "The two methods agree on the sign. They span 0.07 eV, or 8% of their mean size.", "parts_in_r²SCAN_eV": {"initial_state": 1.06, "screening": -0.19}, "alignment_and_images_included_in_r²SCAN_eV": 0.37, "reference_sites_in_r²SCAN": [{"neighbours": "4 Ga at 2.45 Å", "Bader_charge_e": -0.67}]}, {"line": "Ga 2p", "atom": "Ga8", "which": "of the Ga at and around the defect, the one with the largest initial-state shift, which is on or near a site of its own, 4.1 Å from the nearest part of the defect", "neighbours_in_r²SCAN": "4 As at 2.44 to 2.48 Å", "Bader_charge_in_r²SCAN_e": 0.66, "against": "the line of Ga in the perfect crystal", "shift_eV": {"r²SCAN": 0.51, "HSE06": 0.52, "PBEsol": 0.47}, "agreement_between_methods": "The three methods agree on the sign. They span 0.05 eV, or 10% of their mean size.", "parts_in_r²SCAN_eV": {"initial_state": 0.53, "screening": -0.02}, "alignment_and_images_included_in_r²SCAN_eV": 0.36, "reference_sites_in_r²SCAN": [{"neighbours": "4 As at 2.45 Å", "Bader_charge_e": 0.67}]}], "structure_in_r²SCAN": {"shape": "One Bi lies on a 4-fold site of Ga, with 4 As at 2.69 to 2.70 Å.", "largest_force_eV_per_Å": 0.02, "triplet_above_the_closed_shell_at_this_structure_and_k_point_eV": 0.55, "nearest_and_most_shifted_atoms": {"columns": "atom, x, y and z (Å from the defect's middle), Bader charge (e), and initial-state shift (eV; As 3d, Bi 4f and Ga 2p) from its own site in the perfect crystal, or for one of the defect's own atoms from its reference. The initial-state shifts of Ga are rough here, with the d shell frozen, which has moved them by up to 0.6 eV, or more than their size", "rows": ["Bi1 0.000 0.000 0.000 +0.57 +1.53", "As2 1.563 1.542 1.563 -0.54 +1.06", "As3 1.563 -1.563 -1.542 -0.54 +1.06", "As4 -1.542 -1.563 1.563 -0.54 +1.06", "As5 -1.558 1.559 -1.558 -0.54 +1.06", "Ga6 0.054 2.893 -2.893 +0.66 +0.50", "Ga7 -2.893 -0.054 -2.893 +0.66 +0.50", "Ga8 -2.893 2.893 0.054 +0.66 +0.50", "Ga9 2.902 0.041 -2.888 +0.66 +0.49", "Ga10 -0.041 -2.901 -2.888 +0.66 +0.49", "Ga11 -0.042 2.888 2.902 +0.66 +0.49", "Ga12 2.901 2.888 -0.041 +0.66 +0.49", "Ga13 -2.888 -2.901 -0.041 +0.66 +0.49", "Ga14 -2.888 0.041 2.902 +0.66 +0.49", "Ga15 2.904 -0.061 2.904 +0.66 +0.49", "Ga16 0.061 -2.904 2.904 +0.66 +0.49"]}, "references": {"Bi_Ga(0)": "One Bi lies on a 4-fold site of Ga, with 4 As at 2.78 to 2.79 Å."}, "primitive_cell_Å": ["2.8340 -2.8341 0.0000", "-2.8340 0.0000 -2.8340", "2.8340 2.8341 0.0000"], "supercell_matrix": [[3, 6, 3], [3, 0, 3], [3, 0, -3]], "nearest_image_Å": 17}, "run_times": ["r²SCAN relaxation in VASP, with core levels and a triplet's single point, 2 runs (216 atoms): 1,083 to 1,345 s each on 16 vCPUs (AMD EPYC, Intel Xeon).", "r²SCAN relaxation of the perfect cell in VASP, with core levels (216 atoms): 655 s on 16 vCPUs (AMD EPYC).", "r²SCAN single point in VASP, and its Bader charges in critic2, 3 runs (216 atoms): 829 to 976 s each on 16 vCPUs (AMD EPYC).", "r²SCAN single points without a core hole and with each, in VASP, from a semilocal warm-up, 5 runs (216 atoms): 730 to 1,559 s each on 16 vCPUs (AMD EPYC, Intel Xeon).", "HSE06 single point without a core hole, in VASP, from a semilocal warm-up, 4 runs (216 atoms): 1,531 to 2,674 s each on 16 vCPUs (AMD EPYC).", "HSE06 single point with a core hole, in VASP, from a semilocal warm-up, 4 runs (216 atoms): 1,613 to 2,308 s each on 16 vCPUs (AMD EPYC, Intel Xeon).", "PBEsol single points without a core hole and with each, in VASP, from a semilocal warm-up, 4 runs (216 atoms): 474 to 630 s each on 16 vCPUs (AMD EPYC, Intel Xeon).", "PBEsol single point without a core hole, in VASP, from a semilocal warm-up (216 atoms): 140 s on 16 vCPUs (Intel Xeon)."]}